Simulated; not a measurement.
{"step": "AlCpCl2* → AlCl2* + (Cp)*", "abbreviations": {"Cp": "cyclopentadienyl, C5H5"}, "face": "Al₃Ta(110)", "about": "Part of a network of reactions for the thermal atomic layer deposition of Al3Ta on itself. The slab was cut from the crystal at rev-vdW-DF2's lattice (a = 3.846, c = 8.550 Å), and is 8.1 Å thick, with its lowest 57% of atoms held and Al outermost. In rev-vdW-DF2 it had the lowest surface energy of 23 endings of 9 low-index faces that aren't polar, each in its smallest cell, at chemical potentials midway between those of the film's equilibria with its two neighbouring solids. In rev-vdW-DF2's tests of this slab with Cl, CO and an adatom, a finer k-mesh than the energies' moved an energy of adsorption by up to 0.01 eV (0.7%), a wider cell (where the site was the same) by 0.01 eV (0.6%), and more held layers by 0.04 eV (2.3%), where the percentages are of those energies' mean size.", "method": "Plane-wave PAW DFT in our DFT code. rev-vdW-DF2 made the structures and vibrations, from starts that learned potentials proposed, and r²SCAN+rVV10, optB88-vdW and RPBE are single points on those structures. optB88-vdW is close kin to rev-vdW-DF2, so their agreement shows little, and RPBE has no dispersion, so it binds large fragments too weakly. A star marks what is adsorbed. Each fragment is alone in its cell on a clean face, where a film that grows is crowded and rough. Energies are electronic, with no zero-point energy unless they say so. The slab is Al66Ta18, with its lowest 48 atoms held, in a cell of 1.40 nm² by 25 Å, with a dipole correction. Its k-mesh is 2×2 shifted for structures and 3×3 for energies, which are extrapolated from a Gaussian smearing of 0.2 eV. Each energy had a search for lower electronic states. rev-vdW-DF2's also tested for a magnet, and the other methods have spin only where it found one. Wavenumbers are with the slab held still, so by the reduced mass the stretch of a bond to one of its atoms is too low, by up to about half where that atom is much the lighter. Reactants and products are each at their lowest found, and apart, from runs that aren't among those timed here. Free molecules and solids were relaxed in rev-vdW-DF2 too, in cells and meshes of their own, and each method has one cutoff for them and the slab. Atoms count as bonded within 1.22 times the sum of their covalent radii plus 0.1 Å, and hollows of different stacking aren't told apart.", "search": "The learned potential PET-MAD began 32 scans, and refined the lowest, which it also tried at 24 other places. Another learned potential climbed from 32 copies of the lowest tops. DFT tried 2 of the lowest paths, and a lower one may exist. Moves between sites and conformers are taken to be faster than the step. One calculator jumped between all these structures, which is the likely cause of any warning on its trajectory's energy.", "known_errors": ["Against 15 barriers of small molecules on Ru, Rh, Ir and NiAl, derived from measurements (three are those of functionals that match molecular beams, one of them RPBE), the mean absolute error was 0.41 eV (46% of the mean size) in rev-vdW-DF2, 0.50 (55%) in r²SCAN+rVV10, 0.35 (39%) in optB88-vdW and 0.16 (18%) in RPBE. On average rev-vdW-DF2 put the 7 from the gas 0.56 eV (77%) too low, the 5 splittings on the surface 0.29 eV (31%) too low and the 3 recombinations 0.28 eV (22%) too high. In rev-vdW-DF2, 29 differences between them of over 0.2 eV (0.87 on average) were 58% off, and 86% had the right sign. So rev-vdW-DF2 missed our pass mark (0.2 eV and 25%, with differences under 50% off and 85% right in sign). RPBE met it. Trends between faces are barely tested. No measured case had a halogen, a precursor or a large ligand, or was on Mo or a silicide.", "In all 26 whole reactions that were checked against tabulated enthalpies (of metal halides, carbonyls and RuO₄), all four methods put the way from the gaseous precursor to the film too far uphill, by a mean 1.6 to 1.9 eV a molecule (47% to 57% of the mean size). Their spread doesn't show this error, and how it's shared among the steps is unknown.", "A random 162 steps were searched again on PET-MAD alone, about three times as hard and from another seed. In rev-vdW-DF2 its top was over 0.1 eV lower (about 14% of a typical barrier) in 24, and that much higher in 11. Only 10 of the lower ones were converged saddles that lead to the products, and those were at most 0.5 eV lower.", "As a test of the program alone, VASP made r²SCAN+rVV10 single points on the same structures for 1099 steps of smaller fragments without spin. Its barriers differed from our DFT code's by a mean 0.004 eV (0.6% of their mean size), and by at most 0.03."], "outcome": "The top is a saddle that was converged on DFT's forces, with a negative curvature along its mode. DFT relaxations from its two sides gave the structures before and after it. Those could stop at 0.05 eV/Å, so either may be a shelf and no true minimum.", "top_above_the_reactants_eV": {"rev-vdW-DF2": 0.62, "r²SCAN+rVV10": 0.67, "optB88-vdW": 0.61, "RPBE": 0.6, "range": "0.07 eV, 11% of their mean size (0.06 eV without RPBE)"}, "top_above_the_free_molecule_eV": {"rev-vdW-DF2": -1.84, "r²SCAN+rVV10": -1.79, "optB88-vdW": -1.84, "RPBE": -0.54, "range": "1.30 eV, 87% of their mean size (0.05 eV without RPBE)", "signs": "agree"}, "reaction_energy_eV": {"rev-vdW-DF2": 0.49, "r²SCAN+rVV10": 0.57, "optB88-vdW": 0.48, "RPBE": 0.26, "range": "0.31 eV, 69% of their mean size (0.09 eV without RPBE)", "signs": "agree"}, "rates": {"about": "By transition-state theory, at kT/h over the highest in free energy of the top and the two sides, with no tunnelling, diffusion or count of equivalent paths. Where two fragments meet, a constant is per site, and is to be multiplied by both coverages. The adsorbate's atoms vibrate harmonically on a rigid slab, with imaginary modes and those under 50 cm⁻¹ raised to that, which understates the entropy of what is loosely bound.", "°C": [200, 300, 400], "forward": {"rev-vdW-DF2_zero_point_change_to_the_top_eV": -0.04, "rev-vdW-DF2_prefactor_over_the_top_at_300_°C_per_s": "5.4e+12", "log10_rate_constant_per_s": {"rev-vdW-DF2": [6.5, 7.6, 8.4], "r²SCAN+rVV10": [6.0, 7.2, 8.0], "optB88-vdW": [6.6, 7.7, 8.5], "RPBE": [6.7, 7.8, 8.5], "range": [0.7, 0.6, 0.5], "range_without_RPBE": [0.6, 0.5, 0.5]}}, "backward": {"rev-vdW-DF2_zero_point_change_to_the_top_eV": -0.01, "rev-vdW-DF2_prefactor_over_the_top_at_300_°C_per_s": "4.4e+11", "log10_rate_constant_per_s": {"rev-vdW-DF2": [10.4, 10.6, 10.8], "r²SCAN+rVV10": [10.7, 10.9, 11.0], "optB88-vdW": [10.4, 10.6, 10.7], "RPBE": [8.2, 8.8, 9.2], "range": [2.5, 2.1, 1.8], "range_without_RPBE": [0.3, 0.3, 0.3]}}, "from_the_gas": {"about": "Of an ideal gas that is trapped at every collision, and then either leaves or takes this step, on 15 sites a nm².", "collisions_per_site_and_s_at_10_Pa": [6300.0, 5700.0, 5300.0], "log10_chance_per_collision": {"rev-vdW-DF2": [0.0, 0.0, 0.0], "r²SCAN+rVV10": [0.0, 0.0, 0.0], "optB88-vdW": [0.0, 0.0, 0.0], "RPBE": [-0.1, -0.6, -1.1], "range": [0.1, 0.6, 1.1], "range_without_RPBE": [0.0, 0.0, 0.0]}}}, "in_rev-vdW-DF2": {"apart": {"AlCpCl2*": "Al to 4 Al and 1 Ta; Cl to 1 Al (×2)", "AlCl2*": "Al to 4 Al and 1 Ta; Cl to 1 Al", "(Cp)*": "C to 1 Al (×2)"}, "along_the_path": {"before": {"eV_against_the_top_on_the_structures_mesh": -0.02, "parting_Al1–C8_Å": 2.17, "bonded": "Al to 3 Al and 1 Ta; C to 1 Al; Cl to 1 Al (×2)"}, "top": {"eV_against_the_top_on_the_structures_mesh": 0.0, "parting_Al1–C8_Å": 2.29, "bonded": "Al to 3 Al and 1 Ta; C to 1 Al; Cl to 1 Al (×2)"}, "after": {"eV_against_the_top_on_the_structures_mesh": -0.16, "parting_Al1–C8_Å": 3.3, "bonded": "Al to 4 Al and 1 Ta; C to 1 Al (×3); Cl to 1 Al"}}, "at_the_top": {"bonds_to_the_slab_Å": {"Al1–Ta(s)": [2.69], "Al1–Al(s)": [2.7, 2.93, 2.95], "C2–Al(s)": [2.53], "Cl12–Al(s)": [2.68], "Cl13–Al(s)": [2.56]}, "own_bonds_Å": {"C2–C4": 1.44, "C4–C6": 1.38, "Al1–C8": 2.29, "C6–C8": 1.47, "C2–C10": 1.4, "C8–C10": 1.46, "Al1–Cl12": 2.26, "Al1–Cl13": 2.29}, "bader_charge_e": -1.08, "bader_charges_e": {"Al1": 1.39, "C2": -0.19, "C4": -0.03, "C6": -0.09, "C8": -0.51, "C10": -0.16, "Cl12": -0.85, "Cl13": -0.86}, "work_function_eV": {"clean": 4.01, "with_it": 4.1}, "d_band_centre_of_the_bonded_atoms_when_clean_eV": 0.47, "largest_move_of_a_slab_atom_Å": 0.11, "wavenumbers_cm-1": "19 46 66 80 82 121 123 129 152 165 190 218 218 363 377 555 574 726 737 766 811 833 856 881 955 987 1041 1055 1099 1191 1282 1368 1391 1473 2947 3093 3118 3120 3139", "structure_Å": "Al1 0.00 0.00 1.43; C2 3.56 -2.40 2.58; H3 4.63 -2.57 2.66; C4 2.54 -3.39 2.77; H5 2.72 -4.46 2.88; C6 1.31 -2.78 2.74; H7 0.34 -3.25 2.89; C8 1.50 -1.34 2.52; H9 0.99 -0.68 3.25; C10 2.94 -1.15 2.44; H11 3.44 -0.18 2.42; Cl12 -1.72 -0.96 2.54; Cl13 0.68 1.89 2.54; Ta(s) -0.31 0.19 -1.23; Al(s) 1.07 -2.02 0.00; Al(s) -1.74 -1.95 0.05; Al(s) 1.06 2.37 0.06; Al(s) 3.76 -1.94 0.10"}}, "notes": ["No barrier was sought between the gas and its adsorbed state."], "doubts": ["Some of these results are doubtful; see the notes after them."], "notes_on_the_results": {"doubts": ["On a rigid slab the saddle has no imaginary mode, so its lowest one is left out of the rates."]}, "run_times": ["a search for a fragment's poses with the learned potential PET-MAD (97 atoms): 1,188 s on 16 vCPUs (Intel Xeon).", "a search for a step's saddles with the learned potential PET-MAD (97 atoms): 1,261 s on 16 vCPUs (AMD EPYC).", "rev-vdW-DF2 search for a saddle and its ends in our DFT code, with the learned potential PET-MAD choosing the steps (97 atoms): 1,748 s on 16 vCPUs (Intel Xeon).", "rev-vdW-DF2 relaxation of a slab in our DFT code (84 atoms): 35 s on 16 vCPUs (AMD EPYC).", "rev-vdW-DF2 single point on a slab in our DFT code, with a search for lower electronic states, 3 runs (84 to 97 atoms): 18 to 405 s each on 16 vCPUs (AMD EPYC).", "r²SCAN+rVV10 single point on a slab in our DFT code, with a search for lower electronic states, 2 runs (84 to 97 atoms): 126 to 314 s each on 16 vCPUs (AMD EPYC, Intel Xeon).", "optB88-vdW single point on a slab in our DFT code, with a search for lower electronic states, 2 runs (84 to 97 atoms): 29 to 82 s each on 16 vCPUs (AMD EPYC, Intel Xeon).", "RPBE single point on a slab in our DFT code, with a search for lower electronic states, 2 runs (84 to 97 atoms): 28 to 40 s each on 16 vCPUs (AMD EPYC).", "searches for saddles and their ends with a learned potential, and not DFT (97 atoms): 30 s on one shared H100.", "rev-vdW-DF2 force constants of an adsorbate by finite differences in our DFT code, 3 runs (97 atoms): 376 to 1,310 s each on 16 vCPUs (AMD EPYC, Intel Xeon)."]}